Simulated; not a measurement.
{"formula": "Ba3Ga2N4", "space_group": "Pnna", "property": "refractive index and optical absorption", "method": {"name": "r²SCAN by independent particles, moved to HSE06's gap, without excitons, local fields, phonons or spin–orbit coupling", "program": "dft", "known_error": "In our tests on 54 crystals with direct gaps over 1.2 eV, it missed the refractive index measured below the gap by 3% on average, while Abbe numbers were about a quarter too high, and absorption near the edge was often only half the measured."}, "notes": ["The onsets share the error of HSE06's gap. In our tests on 150 semiconductors to which it gave 1 to 4 eV, HSE06 missed the measured gap by 0.3 eV on average, and was up to about 1 eV too narrow in ionic ones.", "The remaining notes are on the crystal's structure and ground state.", "The gap in r²SCAN is typically 20 to 30% too narrow, by our tests."], "structure": {"cell": {"a": 6.21, "b": 10.493, "c": 10.064}, "sites": [["Ba", "4c", 0.25, 0, 0.094], ["Ba", "8e", 0.1102, 0.1557, 0.413], ["Ga", "4c", 0.25, 0, 0.7701], ["Ga", "4d", 0.6638, 0.25, 0.25], ["N", "8e", 0.0217, 0.0964, 0.6716], ["N", "8e", 0.1403, 0.647, 0.6283]], "relaxed_in": "r²SCAN", "starting_structure": "a measured one from the Crystallography Open Database"}, "values": {"refractive_index_at_long_wavelengths": 2.45, "electronic_permittivity": 5.99, "refractive_index_at_589_nm": 2.6, "refractive_index_at_589_nm_by_polarisation": {"along a": 2.57, "along b": 2.65, "along c": 2.6}, "birefringence_at_long_wavelengths": 0.07, "birefringence_at_589_nm": 0.08, "abbe_number": null, "onset_of_direct_absorption_at_1_per_μm_eV": 2.91, "onset_above_band_gap_eV": 0.28, "onset_of_direct_absorption_at_10_per_μm_eV": 3.47, "direct_absorption_at_589_nm_per_μm": 0, "efficiency_of_an_ideal_solar_cell_0.5_μm_thick_by_direct_absorption_percent": 5.2}, "ground_state": {"method": "r²SCAN", "program": "dft", "energy_above_hull_meV_per_atom": 0, "magnetic_order": "none"}, "notes_on_the_results": {"notes": ["Every transition is moved up by 0.59 eV, which makes the least direct gap 2.74 eV, as in HSE06. The band gap in HSE06 is 2.63 eV, and without phonons nothing is absorbed between the two.", "The transition across r²SCAN's least direct gap, at Γ, is weak: its Kane energy 2|p|²/m is 0.04 eV, as a mean over polarisations (0.00 along a, 0.13 along b and 0.00 along c). The first transition at that point whose mean Kane energy is 1 eV or more lies 0.15 eV higher.", "Some polarisation reaches 1 per μm at 2.88 eV, and at 3.06 eV all of them do, a spread of 0.18 eV. By axis, it is first reached at 2.92 eV along a, 3.06 eV along b and 2.88 eV along c.", "Up to 10 eV, the mean ε₂, smoothed, has a peak of 8.4 at 5.6 eV.", "The mean index rises by 0.1450 from 656 to 486 nm, for an Abbe number of 11.1, which doesn't count, since the crystal absorbs at or near those wavelengths.", "Sunlight (AM1.5G) offers 4.8 mA/cm² above the band gap of 2.63 eV, of which a film 500 nm thick on a mirror, with no reflection at its front, absorbs 2.4. With only the radiative loss of a perfect absorber with that gap, a film's efficiency would be 5.2%."]}, "run_times": {"this_property": ["HSE06 single point with band energies (36 atoms, 16 k-points, bands at 1 k-point): 4.8 min on 32 vCPUs (Intel Xeon).", "r²SCAN single point with independent-particle optics (36 atoms, 24 k-points, 189 empty bands): 26 min on 16 vCPUs (AMD EPYC).", "r²SCAN single point with independent-particle optics (36 atoms, 24 k-points, 1 k-point for the optics, 116 empty bands): 2.0 min on 4 vCPUs (Intel Xeon).", "Together these used 9.6 vCPU-hours."]}}